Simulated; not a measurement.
{"formula": "NiNpCl6", "space_group": "P-31m", "property": "refractive index and optical absorption", "method": {"name": "r²SCAN+U+rVV10 by independent particles, moved to HSE06's gap, without excitons, local fields, phonons or spin–orbit coupling", "program": "dft", "known_error": "We have no test on magnets, and in our tests on 54 other crystals with direct gaps over 1.2 eV, it missed the refractive index measured below the gap by 3% on average."}, "notes": ["Spin–orbit coupling, which is left out, splits a partly filled f shell, and may change the gap and this spectrum markedly.", "The onsets share the error of HSE06's gap. We have no test on such magnets, and in our tests on four magnetic dioxides of actinides HSE06 missed the measured gap by 0.3 eV on average.", "The remaining notes are on the crystal's structure and ground state.", "A partly filled 5f shell has several states in r²SCAN, and a calculation can end in one that is up to 0.1 eV per atom above the lowest, with another gap and another ranking of the magnetic orders.", "The ground state's moments on neptunium are the spins alone, without the orbital moments that spin–orbit coupling brings. The real moments on neptunium, and their order, may be quite different, or they may vanish.", "r²SCAN puts the filled 5f levels of neptunium too high and the empty ones too low, so the real gap may be much wider than r²SCAN's, as it was by 1.5 to 2 eV in our tests of three dioxides.", "r²SCAN+U+rVV10 can choose the wrong magnetic order, or give one to a crystal that really has none."], "caution": "Some of these results are doubtful; see the notes after them.", "structure": {"cell": {"a": 6.232, "c": 6.347}, "sites": [["Ni", "1a", 0, 0, 0], ["Np", "1b", 0, 0, 0.5], ["Cl", "6k", 0.3132, 0, 0.2273]], "relaxed_in": "r²SCAN+U+rVV10 (U = 2.4 eV on Ni)", "starting_structure": "a calculated one from the Alexandria database"}, "values": {"refractive_index_at_long_wavelengths": 1.84, "electronic_permittivity": 3.37, "refractive_index_at_589_nm": 1.88, "refractive_index_at_589_nm_by_polarisation": {"across c": 1.82, "along c": 1.98}, "birefringence_at_long_wavelengths": 0.137, "birefringence_at_589_nm": 0.154, "abbe_number": 29, "onset_of_direct_absorption_at_1_per_μm_eV": 3.72, "onset_above_band_gap_eV": 0.33, "onset_of_direct_absorption_at_10_per_μm_eV": 4.45, "direct_absorption_at_589_nm_per_μm": 0, "efficiency_of_an_ideal_solar_cell_0.5_μm_thick_by_direct_absorption_percent": 0.4}, "ground_state": {"method": "r²SCAN+U+rVV10", "program": "dft", "energy_above_hull_meV_per_atom": 64, "magnetic_order": "antiferromagnetic", "kind_of_order_is_decided_in_this_method": false}, "notes_on_the_results": {"notes": ["Every transition is moved up by 1.73 eV, which makes the least direct gap 3.42 eV, as in HSE06. The band gap in HSE06 is 3.38 eV, and without phonons nothing is absorbed between the two.", "The transition across r²SCAN+U+rVV10's least direct gap is forbidden or nearly so: its Kane energy 2|p|²/m is under 0.01 eV. The first transition at that point whose mean Kane energy is 1 eV or more lies 2.50 eV higher.", "Some polarisation reaches 1 per μm at 3.70 eV, but from 3.92 to 4.40 eV none does, and only at 4.42 eV do they all. By axis, it is first reached at 4.41 eV across c and 3.70 eV along c. In between, the strongest absorption falls back to 0.00 per μm, at 4.02 eV.", "Up to 10 eV, the mean ε₂, smoothed by 0.1 eV, has 6 peaks, of which the lowest in energy and the most prominent are 0.16 at 3.8 eV, 3.4 at 6.6 eV, 2.2 at 7.5 eV and 2.9 at 8.2 eV.", "The shift exceeds the gap that it corrects, so the strength of the absorption near the edge is uncertain. Where that absorption is strong, the index is uncertain too, even at long wavelengths. In a magnet one shift for all transitions is crude, and those within an ion's own shell, which colour many such crystals, are missing. Its magnetic order, with its orbitals, has less symmetry than the given structure, and so adds to any difference between polarisations. Domains, or warmth, would average that part out. Local fields would lower the index and the absorption most for light polarised perpendicular to its chains. With Np, spin–orbit coupling could lower the edge by anything from almost nothing to about 1.2 eV, and no value from this spectrum is corrected for that. If p, d or f levels of Np form a band edge, spin–orbit coupling mixes them, which can brighten a weak or forbidden transition, though not one that parity forbids, and can shrink the spread between polarisations. r²SCAN+U+rVV10 misplaces the f levels of Np, so the transitions from or to them are unreliable.", "The order of its spins splits polarisations that the given structure makes alike, so the spread of the onsets is unsure, and the birefringence may owe something to that order.", "A weaker band lies below the main absorption, and the onset at 1 per μm may be either's.", "The remaining notes are on the crystal's structure and ground state.", "The crystal's relaxation began in space group C2/m with 8 atoms in the primitive cell, and ended within 0.03 Å of the higher symmetry of space group P-31m.", "The magnetic order is undecided, since the lowest states are too close to rank with confidence."]}, "run_times": {"this_property": ["HSE06 single point with band energies, 2 runs (16 atoms, 18 k-points, bands at 6 k-points, spin-polarised): 9.2 to 41 min each on 16 vCPUs (Intel Xeon).", "PBEsol+U single point, 2 runs (16 atoms, 8 k-points, spin-polarised): 13 s to 4.4 min each on 4 vCPUs (Intel Xeon).", "PBEsol+U search for the lowest filling of the orbitals (16 atoms, 8 k-points, spin-polarised, light settings): 7.6 min on 4 vCPUs (Intel Xeon).", "r²SCAN+U+rVV10 single point with independent-particle optics, 2 runs (16 atoms, 90 k-points, spin-polarised): 10 min (1 k-point for the optics, 63 empty bands) and 26 min (111 empty bands, k·p interpolation between the k-points) on 16 vCPUs (Intel Xeon).", "Together these used 24 vCPU-hours."]}}